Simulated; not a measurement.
{"formula": "PbO2", "space_group": "Pbcn", "property": "surface energy and work function", "of": {"face": "(0 1 0)", "termination": "2 O, with Pb at 0.50 Å beneath it as cut"}, "method": {"name": "r²SCAN on a slab", "program": "dft", "known_error": "In our r²SCAN tests, work functions were 0.2 eV too low on average and up to 0.7 (37 faces of 16 crystals), and five elements' mean surface energies within 21% of measurement; compounds' are untested."}, "notes": ["The surface stress is rough: in our test on one face of a metal, it went from 0.8 to 1.9 N/m with the mesh and the thickness.", "The cut breaks 14.5 Pb–O (2.24 Å) bonds per nm², for the two new faces together.", "The slab is bare and stoichiometric. A learned potential (PET-OMat) chose its cut and starting positions, from which r²SCAN relaxed it. A reconstruction may have been missed, and no other thickness was tried.", "The values leave out spin–orbit coupling."], "caution": "Some of these results are doubtful; see the notes after them.", "values": {"surface_energy_J_per_m2": 1.06, "work_function_eV": null, "tensile_surface_stress_averaged_over_directions_N_per_m": 1.9, "outer_atoms_move_out_from_slab_middle_A": {"O": 0.03}}, "structure": {"cell": {"a": 5.044, "b": 5.949, "c": 5.479}, "sites": [["Pb", "4c", 0, 0.179, 0.25], ["O", "8d", 0.2325, 0.0958, 0.5722]], "relaxed_in": "r²SCAN", "starting_structure": "a measured one from the Crystallography Open Database", "slab": {"atoms": 24, "thickness_A": 11.9, "surface_cell": {"a": 5.04, "b": 5.48, "gamma": 90.0}}}, "ground_state": {"method": "r²SCAN", "program": "dft", "energy_above_hull_meV_per_atom": 0, "magnetic_order": "none"}, "notes_on_the_results": {"notes": ["The crystal has next to no gap, but the slab has one of 0.48 eV, and its Fermi level is taken at the middle of that. So its levels are unreliable, and aren't given as values.", "The remaining notes are on the crystal's structure and ground state.", "The ground state's bands, in r²SCAN, touch or overlap only slightly, and that functional can close a real gap."]}, "run_times": {"this_property": ["The learned potential PET-OMat, first guess at the structure, which DFT may not use (12 atoms): 8 s on 4 vCPUs (Intel Xeon).", "The learned potential PET-OMat, screening and relaxations of candidate slabs, 4 runs (at most 112 atoms): from 36 s (1 face) to 7.5 min (13 faces) on 16 vCPUs, summing to 13 min.", "r²SCAN relaxation in a fixed cell, 3 runs (cell with vacuum): from 14 s (24 atoms, 56 k-points, 6 steps) to 3.3 min (48 atoms, 28 k-points, 17 steps) on 16 vCPUs (AMD EPYC), summing to 3.9 min.", "r²SCAN single point, 5 runs: from 18 s (24 atoms, 110 k-points, cell with vacuum) to 1.9 min (48 atoms, 50 k-points, cell with vacuum) on 16 vCPUs, summing to 3.5 min.", "r²SCAN single point (12 atoms, 1,300 k-points): 86 s on 4 vCPUs (Intel Xeon 6975P-C).", "r²SCAN single point with band energies, 2 runs (24 atoms, 110 k-points, cell with vacuum): 22 s (bands at 28 k-points) and 33 s (bands at 38 k-points) on 16 vCPUs (AMD EPYC).", "Together these used 5.7 vCPU-hours.", "These runs were for 3 cuts of its faces together."]}}